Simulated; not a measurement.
{"material": "Al on 4H-SiC(0001)", "family": "contacts to silicon carbide", "design": {"semiconductor": "4H-SiC", "face": "(0001)", "contact": "Al"}, "name": "Al on 4H-SiC(0001)", "semiconductor": "4H-SiC", "semiconductor_face": "(0001)", "contact": "Al", "contact_structure": "fcc", "contact_space_group": "Fm-3m", "spin": "none, so any magnetic order is left out", "terminating_element": null, "segregated_element": null, "method": "Periodic cells of alternating semiconductor and contact, each with two interfaces and its own orientation of the contact, which takes the strain. The learned potential PET-MAD chose each cell's endings and arrangement. Our DFT code then relaxed all but the semiconductor's middle in r²SCAN (PAW, 480 eV). A barrier joins r²SCAN's Fermi level to the bulk's HSE06 band edges through the electrostatic potential in that middle, with spin–orbit coupling in the valence edge. It is the named face's, and the interface energy is the mean of that face's and the opposite one's. The interface energy is against the bulk semiconductor and the strained contact, whose strain energy is the learned potential's, at the chemical potentials given, which are in the middle of any range that is left free, and against the pure element for any added atoms. That with no reservoir has each cell at the potentials that favour it least, of those that the two crystals allow. A relaxation has settled once its forces are under 0.12 eV/Å and the next step promises under 0.03 eV, or once they are under 0.35 eV/Å and two steps have gained under 0.03 eV.", "check_against_measurements": {"summary": "This method failed its comparison with measurements on such contacts. Against 8 published barriers of cleanly laid or reacted contacts on bare 6H-SiC, it was 0.39 eV off (root mean square), and 0.18 eV too high on average. Seven more, on oxygen-covered 3C-SiC, were 0.71 eV too low. Over all 15, the difference between two contacts was 0.51 eV off, which is worse than the 0.41 eV of predicting none, and had the right sign in only 12 of 23 pairs that differ by 0.2 eV or more. Most compounds, and interface energies, are unchecked. The calculated gaps are 0.11 to 0.14 eV under the measured ones in Hara's thesis (Kyoto University). So these values are this method's, and aren't known to be a real contact's.", "properties": {}}, "notes": ["on this polar face the barrier is rough, as the potential's slope in the semiconductor's middle is followed in a straight line to the face", "every interface is clean and at 0 K; the search lets the outer 3 to 4 Å of each crystal mix, which for a reactive metal can take up most or all of the contact, as that may be only 11 Å thick", "the search is short and can miss the lowest arrangement, and the barriers have no image lowering or band bending", "the k-mesh is shifted to leave out the zone's centre, so states at a band's very edge aren't sampled; a negative barrier means that the Fermi level lies in the band, and its size is rough", "VASP supplied the band edges' small steps from the k-mesh to the true extrema, and the spin–orbit shift", "the search could add or remove outer atoms, so the element that meets the contact needn't be the one that usually ends this face"], "electron_barrier_eV": 1.49, "hole_barrier_eV": 1.64, "hse06_band_gap_eV": 3.14, "interface_energy_J_per_m2": 1.52, "interface_energy_with_no_reservoir_J_per_m2": 1.55, "values_are": "means over the cells", "cells_without_a_result": 0, "barrier_standard_error_eV": 0.14, "barrier_standard_error_is": "from the 0.27 eV by which such a contact's cells usually scatter", "chemical_potentials_against_the_elements_eV": {"Si": -0.36, "C": -0.36, "Al": 0.0}, "cells": [{"contact_face": "(311)", "contact_strains_percent": [1.8, -2.6], "area_angstrom2": 65.5, "formula": "C72Al51Si72", "electron_barrier_eV": 1.55, "hole_barrier_eV": 1.59, "interface_energy_J_per_m2": 1.65, "rough_electron_barrier_at_the_opposite_face_eV": 2.24, "k_mesh": [4, 4, 1], "largest_force_eV_per_angstrom": 0.054, "relaxation_settled": true, "thickest_mixed_layer_angstrom": 0.0, "contact_atoms": 51, "contact_atoms_over_3.6_angstrom_from_the_semiconductors": 35, "structure_from_the_learned_potential": {"lattice_angstrom": [[-6.152, 0.0, 0.0], [3.076, -10.655, 0.0], [3.124, -5.231, 36.38]], "species": ["Al", "Al", "Al", "Al", "Al", "Al", "Al", "Al", "Al", "Al", "Al", "Al", "Al", "C", "C", "C", "C", "C", "C", "C", "C", "Si", "Si", "Si", "Si", "Si", "Si", "Si", "Si", "C", "C", "C", "C", "C", "C", "C", "C", "Si", "Si", "Si", "Si", "Si", "Si", "Si", "Si", "C", "C", "C", "C", "C", "C", "C", "C", "Si", "Si", "Si", "Si", "Si", "Si", "Si", "Si", "C", "C", "C", "C", "C", "C", "C", "C", "Si", "Si", "Si", "Si", "Si", "Si", "Si", "Si", "C", "C", "C", "C", "C", "C", "C", "C", "Si", "Si", "Si", "Si", "Si", "Si", "Si", "Si", "C", "C", "C", "C", "C", "C", "C", "C", "Si", "Si", "Si", "Si", "Si", "Si", "Si", "Si", "C", "C", "C", "C", "C", "C", "C", "C", "Si", "Si", "Si", "Si", "Si", "Si", "Si", "Si", "C", "C", "C", "C", "C", "C", "C", "C", "Si", "Si", "Si", "Si", "Si", "Si", "Si", "Si", "C", "C", "C", "C", "C", "C", "C", "C", "Si", "Si", "Si", "Si", "Si", "Si", "Si", "Si", "Al", "Al", "Al", "Al", "Al", "Al", "Al", "Al", "Al", "Al", "Al", "Al", "Al", "Al", "Al", "Al", "Al", "Al", "Al", "Al", "Al", "Al", "Al", "Al", "Al", "Al", "Al", "Al", "Al", "Al", "Al", "Al", "Al", "Al", "Al", "Al", "Al", "Al"], "cartesian_positions_angstrom": [[-0.305, -3.564, -14.326], [-1.208, -10.0, -14.346], [1.436, -5.776, -14.326], [-2.968, -7.881, -14.356], [-2.288, -1.394, -14.316], [-4.475, -2.815, -12.482], [2.954, -10.516, -12.477], [1.407, -7.97, -12.378], [-2.932, -5.352, -12.399], [-0.218, -5.414, -12.323], [-1.303, -7.941, -12.356], [0.244, -10.437, -12.289], [-1.728, -2.893, -12.277], [-3.076, -10.655, -10.436], [-4.621, -2.67, -10.436], [-3.085, -5.341, -10.375], [1.539, -7.982, -10.367], [0.004, -10.654, -10.35], [-0.004, -5.327, -10.349], [-1.538, -7.999, -10.363], [-1.542, -2.669, -10.34], [-4.621, -0.894, -9.833], [-3.078, -8.883, -9.802], [-1.528, -0.888, -9.787], [0.006, -3.55, -9.786], [-3.093, -3.562, -9.781], [1.535, -6.216, -9.776], [-1.547, -6.222, -9.765], [0.002, -8.874, -9.758], [-4.617, -0.893, -7.904], [-1.532, -0.887, -7.879], [-3.077, -8.886, -7.884], [0.004, -3.551, -7.876], [-3.084, -3.555, -7.876], [1.536, -6.217, -7.866], [-1.542, -6.218, -7.864], [0.001, -8.879, -7.862], [-3.078, -1.775, -7.263], [-1.54, -9.774, -7.258], [0.004, -1.776, -7.254], [-1.539, -4.438, -7.252], [-3.078, -7.11, -7.248], [1.541, -9.769, -7.248], [-4.616, -4.443, -7.243], [-0.001, -7.103, -7.241], [1.539, -9.768, -5.347], [-0.001, -7.104, -5.343], [-1.538, -4.438, -5.35], [-1.539, -9.77, -5.353], [-3.076, -7.106, -5.346], [-4.614, -4.441, -5.344], [0.002, -1.776, -5.35], [-3.076, -1.774, -5.356], [-3.075, -8.882, -4.729], [1.538, -6.217, -4.728], [-0.0, -3.552, -4.729], [-0.001, -8.881, -4.73], [-1.539, -6.215, -4.729], [-3.076, -3.55, -4.731], [-4.613, -0.889, -4.731], [-1.538, -0.889, -4.732], [-3.076, -8.879, -2.836], [1.538, -6.215, -2.836], [0.0, -3.552, -2.836], [0.0, -8.879, -2.836], [-1.538, -6.215, -2.836], [-3.076, -3.552, -2.836], [-4.614, -0.888, -2.836], [-1.538, -0.888, -2.836], [-1.538, -7.991, -2.205], [-3.076, -5.327, -2.205], [-4.614, -2.664, -2.205], [1.538, -7.991, -2.205], [0.0, -5.327, -2.205], [-1.538, -2.664, -2.205], [-3.076, 0.0, -2.205], [0.0, 0.0, -2.205], [-1.538, -7.991, -0.312], [-3.076, -5.327, -0.312], [-4.614, -2.664, -0.312], [1.538, -7.991, -0.312], [0.0, -5.327, -0.312], [-1.538, -2.664, -0.312], [-3.076, 0.0, -0.312], [0.0, 0.0, -0.312], [-3.076, -8.879, 0.312], [1.538, -6.215, 0.312], [0.0, -3.552, 0.312], [0.0, -8.879, 0.312], [-1.538, -6.215, 0.312], [-3.076, -3.552, 0.312], [-4.614, -0.888, 0.312], [-1.538, -0.888, 0.312], [-3.076, -8.879, 2.199], [1.538, -6.215, 2.199], [0.0, -3.552, 2.199], [0.0, -8.879, 2.199], [-1.538, -6.215, 2.199], [-3.076, -3.552, 2.199], [-4.614, -0.888, 2.199], [-1.538, -0.888, 2.199], [1.538, -9.767, 2.83], [0.0, -7.103, 2.83], [-1.538, -4.44, 2.83], [-1.538, -9.767, 2.83], [-3.076, -7.103, 2.83], [-4.614, -4.44, 2.83], [0.0, -1.776, 2.83], [-3.076, -1.776, 2.83], [1.538, -9.766, 4.728], [0.001, -7.101, 4.728], [-1.537, -4.438, 4.728], [-1.538, -9.767, 4.725], [-3.076, -7.101, 4.727], [-4.614, -4.437, 4.727], [0.0, -1.775, 4.726], [-3.075, -1.776, 4.727], [-3.074, -8.878, 5.348], [1.539, -6.212, 5.351], [0.001, -3.549, 5.352], [-0.001, -8.878, 5.347], [-1.539, -6.214, 5.35], [-3.076, -3.552, 5.35], [-4.613, -0.888, 5.347], [-1.538, -0.887, 5.349], [-0.003, -8.877, 7.237], [-3.072, -8.877, 7.238], [-4.612, -0.887, 7.236], [-1.537, -0.886, 7.24], [-1.54, -6.212, 7.242], [-3.076, -3.551, 7.242], [1.54, -6.21, 7.244], [0.002, -3.546, 7.246], [1.537, -7.993, 7.862], [-6.148, 0.002, 7.869], [-3.077, 0.002, 7.867], [-1.537, -7.986, 7.877], [-0.004, -5.325, 7.869], [-3.072, -5.322, 7.882], [-4.608, -2.658, 7.878], [-1.542, -2.662, 7.872], [1.532, -7.995, 9.753], [-3.078, -0.001, 9.76], [-6.146, 0.005, 9.767], [-1.537, -7.982, 9.782], [-0.01, -5.324, 9.767], [-4.602, -2.654, 9.781], [-3.07, -5.322, 9.792], [-1.549, -2.667, 9.772], [1.535, -6.216, 10.369], [-3.078, -8.869, 10.404], [-0.002, -8.886, 10.406], [-0.001, -3.545, 10.376], [-1.541, -0.886, 10.388], [-4.607, -0.874, 10.427], [-1.536, -6.211, 10.451], [-3.078, -3.548, 10.455], [1.3, -6.423, 12.813], [0.255, -3.292, 12.818], [-3.291, -8.884, 12.928], [-1.313, -0.795, 12.877], [-4.755, -0.753, 13.028], [0.125, -8.958, 12.954], [-1.44, -6.184, 13.114], [-3.154, -3.694, 13.149], [0.762, -4.837, 14.856], [-1.191, -2.642, 14.878], [-3.44, -6.892, 14.91], [-1.643, -8.985, 14.931], [-2.914, -0.422, 14.904], [-0.425, -0.132, 15.985], [0.824, -8.634, 16.019], [-4.757, -2.235, 15.816], [-1.045, -6.505, 16.024], [-2.931, -4.366, 15.986], [-2.891, -8.249, 17.299], [1.409, -6.12, 17.27], [-1.056, -10.374, 17.273], [-0.451, -3.977, 17.225], [-2.331, -1.845, 17.247], [-2.271, -5.725, 18.45], [-4.139, -3.584, 18.416], [-0.41, -7.865, 18.497], [0.188, -1.466, 18.428], [1.428, -9.99, 18.493], [-1.66, -3.201, 19.629], [-3.488, -1.084, 19.665], [0.178, -5.325, 19.646], [-2.22, -9.612, 19.677], [2.069, -7.456, 19.687], [-1.022, -0.676, 20.941], [0.241, -9.196, 20.984], [0.771, -2.828, 20.914], [-1.617, -7.073, 20.938], [-3.524, -4.938, 20.868]]}, "structure_relaxed_in_r2scan": {"lattice_angstrom": [[-6.152, 0.0, 0.0], [3.076, -10.655, 0.0], [3.226, -5.145, 36.486]], "species": ["Al", "Al", "Al", "Al", "Al", "Al", "Al", "Al", "Al", "Al", "Al", "Al", "Al", "C", "C", "C", "C", "C", "C", "C", "C", "Si", "Si", "Si", "Si", "Si", "Si", "Si", "Si", "C", "C", "C", "C", "C", "C", "C", "C", "Si", "Si", "Si", "Si", "Si", "Si", "Si", "Si", "C", "C", "C", "C", "C", "C", "C", "C", "Si", "Si", "Si", "Si", "Si", "Si", "Si", "Si", "C", "C", "C", "C", "C", "C", "C", "C", "Si", "Si", "Si", "Si", "Si", "Si", "Si", "Si", "C", "C", "C", "C", "C", "C", "C", "C", "Si", "Si", "Si", "Si", "Si", "Si", "Si", "Si", "C", "C", "C", "C", "C", "C", "C", "C", "Si", "Si", "Si", "Si", "Si", "Si", "Si", "Si", "C", "C", "C", "C", "C", "C", "C", "C", "Si", "Si", "Si", "Si", "Si", "Si", "Si", "Si", "C", "C", "C", "C", "C", "C", "C", "C", "Si", "Si", "Si", "Si", "Si", "Si", "Si", "Si", "C", "C", "C", "C", "C", "C", "C", "C", "Si", "Si", "Si", "Si", "Si", "Si", "Si", "Si", "Al", "Al", "Al", "Al", "Al", "Al", "Al", "Al", "Al", "Al", "Al", "Al", "Al", "Al", "Al", "Al", "Al", "Al", "Al", "Al", "Al", "Al", "Al", "Al", "Al", "Al", "Al", "Al", "Al", "Al", "Al", "Al", "Al", "Al", "Al", "Al", "Al", "Al"], "cartesian_positions_angstrom": [[-0.39, -3.662, -14.29], [-1.25, -10.048, -14.331], [1.387, -5.854, -14.304], [-3.022, -7.955, -14.353], [-2.392, -1.454, -14.283], [-4.489, -2.868, -12.493], [2.954, -10.441, -12.452], [1.4, -7.952, -12.335], [-2.929, -5.348, -12.389], [-0.187, -5.436, -12.275], [-1.346, -7.945, -12.335], [0.218, -10.436, -12.274], [-1.691, -2.855, -12.236], [-3.072, -10.639, -10.439], [-4.611, -2.665, -10.454], [-3.075, -5.335, -10.377], [1.543, -7.969, -10.353], [0.012, -10.644, -10.351], [0.003, -5.319, -10.332], [-1.53, -7.991, -10.356], [-1.533, -2.657, -10.325], [-4.614, -0.888, -9.837], [-3.072, -8.872, -9.788], [-1.522, -0.876, -9.778], [0.016, -3.543, -9.778], [-3.086, -3.556, -9.776], [1.545, -6.207, -9.762], [-1.541, -6.216, -9.751], [0.009, -8.867, -9.746], [-4.615, -0.889, -7.911], [-1.527, -0.881, -7.88], [-3.074, -8.881, -7.882], [0.01, -3.546, -7.876], [-3.081, -3.55, -7.879], [1.541, -6.212, -7.862], [-1.538, -6.215, -7.86], [0.004, -8.875, -7.859], [-3.076, -1.77, -7.266], [-1.537, -9.772, -7.258], [0.007, -1.773, -7.255], [-1.535, -4.434, -7.252], [-3.076, -7.107, -7.244], [1.544, -9.766, -7.245], [-4.612, -4.439, -7.241], [0.003, -7.101, -7.238], [1.54, -9.768, -5.347], [0.001, -7.104, -5.342], [-1.537, -4.439, -5.351], [-1.537, -9.772, -5.355], [-3.074, -7.108, -5.346], [-4.612, -4.44, -5.344], [0.003, -1.776, -5.353], [-3.075, -1.775, -5.359], [-3.074, -8.882, -4.728], [1.54, -6.216, -4.726], [0.001, -3.55, -4.729], [0.0, -8.881, -4.729], [-1.538, -6.215, -4.728], [-3.074, -3.549, -4.73], [-4.612, -0.889, -4.73], [-1.536, -0.888, -4.731], [-3.076, -8.879, -2.836], [1.538, -6.215, -2.836], [0.0, -3.552, -2.836], [0.0, -8.879, -2.836], [-1.538, -6.215, -2.836], [-3.076, -3.552, -2.836], [-4.614, -0.888, -2.836], [-1.538, -0.888, -2.836], [-1.538, -7.991, -2.205], [-3.076, -5.327, -2.205], [-4.614, -2.664, -2.205], [1.538, -7.991, -2.205], [0.0, -5.327, -2.205], [-1.538, -2.664, -2.205], [-3.076, 0.0, -2.205], [0.0, 0.0, -2.205], [-1.538, -7.991, -0.312], [-3.076, -5.327, -0.312], [-4.614, -2.664, -0.312], [1.538, -7.991, -0.312], [0.0, -5.327, -0.312], [-1.538, -2.664, -0.312], [-3.076, 0.0, -0.312], [0.0, 0.0, -0.312], [-3.076, -8.879, 0.312], [1.538, -6.215, 0.312], [0.0, -3.552, 0.312], [0.0, -8.879, 0.312], [-1.538, -6.215, 0.312], [-3.076, -3.552, 0.312], [-4.614, -0.888, 0.312], [-1.538, -0.888, 0.312], [-3.076, -8.879, 2.199], [1.538, -6.215, 2.199], [0.0, -3.552, 2.199], [0.0, -8.879, 2.199], [-1.538, -6.215, 2.199], [-3.076, -3.552, 2.199], [-4.614, -0.888, 2.199], [-1.538, -0.888, 2.199], [1.538, -9.767, 2.83], [0.0, -7.103, 2.83], [-1.538, -4.44, 2.83], [-1.538, -9.767, 2.83], [-3.076, -7.103, 2.83], [-4.614, -4.44, 2.83], [0.0, -1.776, 2.83], [-3.076, -1.776, 2.83], [1.536, -9.771, 4.727], [-0.002, -7.106, 4.728], [-1.539, -4.444, 4.728], [-1.54, -9.772, 4.725], [-3.078, -7.107, 4.727], [-4.615, -4.443, 4.727], [-0.001, -1.78, 4.726], [-3.077, -1.78, 4.727], [-3.077, -8.883, 5.347], [1.537, -6.217, 5.35], [-0.001, -3.554, 5.35], [-0.003, -8.882, 5.346], [-1.541, -6.219, 5.349], [-3.078, -3.556, 5.349], [-4.615, -0.892, 5.347], [-1.539, -0.892, 5.348], [-0.005, -8.884, 7.236], [-3.077, -8.883, 7.238], [-4.616, -0.893, 7.237], [-1.54, -0.893, 7.241], [-1.545, -6.22, 7.241], [-3.08, -3.558, 7.241], [1.536, -6.218, 7.244], [-0.001, -3.554, 7.246], [1.533, -7.998, 7.861], [-6.151, -0.004, 7.868], [-3.08, -0.005, 7.865], [-1.54, -7.994, 7.872], [-0.01, -5.334, 7.866], [-3.076, -5.329, 7.881], [-4.61, -2.665, 7.875], [-1.546, -2.669, 7.869], [1.529, -8.0, 9.754], [-3.079, -0.007, 9.761], [-6.15, -0.002, 9.768], [-1.539, -7.992, 9.779], [-0.016, -5.335, 9.765], [-4.607, -2.663, 9.78], [-3.076, -5.328, 9.795], [-1.552, -2.672, 9.771], [1.527, -6.223, 10.367], [-3.081, -8.877, 10.394], [-0.005, -8.895, 10.401], [-0.006, -3.557, 10.36], [-1.543, -0.896, 10.385], [-4.611, -0.883, 10.421], [-1.543, -6.226, 10.444], [-3.079, -3.557, 10.454], [1.323, -6.363, 12.802], [0.146, -3.394, 12.786], [-3.251, -8.872, 12.893], [-1.35, -0.791, 12.847], [-4.708, -0.844, 12.989], [0.091, -8.93, 12.921], [-1.475, -6.295, 13.045], [-3.182, -3.544, 13.086], [0.76, -4.806, 14.872], [-1.175, -2.596, 14.869], [-3.459, -6.891, 14.922], [-1.645, -8.971, 14.957], [-2.897, -0.372, 14.914], [-0.422, -0.096, 16.058], [0.838, -8.612, 16.098], [-4.741, -2.198, 15.867], [-1.032, -6.486, 16.071], [-2.916, -4.348, 15.986], [-2.87, -8.218, 17.385], [1.426, -6.094, 17.335], [-1.041, -10.356, 17.334], [-0.444, -3.962, 17.264], [-2.311, -1.834, 17.286], [-2.263, -5.698, 18.53], [-4.126, -3.574, 18.488], [-0.401, -7.834, 18.574], [0.208, -1.456, 18.507], [1.438, -9.971, 18.568], [-1.65, -3.193, 19.685], [-3.468, -1.061, 19.734], [0.191, -5.311, 19.723], [-2.2, -9.573, 19.775], [2.083, -7.422, 19.8], [-1.003, -0.658, 21.022], [0.256, -9.189, 21.074], [0.788, -2.794, 20.97], [-1.606, -7.064, 21.065], [-3.511, -4.916, 20.985]]}}, {"contact_face": "(111)", "contact_strains_percent": [-3.9, -3.9], "area_angstrom2": 57.4, "formula": "C63Al51Si62", "electron_barrier_eV": 1.5, "hole_barrier_eV": 1.63, "interface_energy_J_per_m2": 1.47, "rough_electron_barrier_at_the_opposite_face_eV": 2.04, "k_mesh": [4, 4, 1], "largest_force_eV_per_angstrom": 0.085, "relaxation_settled": true, "thickest_mixed_layer_angstrom": 0.0, "contact_atoms": 51, "contact_atoms_over_3.6_angstrom_from_the_semiconductors": 34, "structure_from_the_learned_potential": {"lattice_angstrom": [[-1.538, 7.991, 0.0], [-6.152, -5.327, 0.0], [-2.554, 0.923, 36.832]], "species": ["Al", "Al", "Al", "Al", "Al", "Al", "Al", "Al", "Al", "Al", "Al", "Al", "Al", "Al", "C", "C", "C", "C", "C", "C", "C", "Si", "Si", "Si", "Si", "Si", "Si", "Si", "C", "C", "C", "C", "C", "C", "C", "Si", "Si", "Si", "Si", "Si", "Si", "Si", "C", "C", "C", "C", "C", "C", "C", "Si", "Si", "Si", "Si", "Si", "Si", "Si", "C", "C", "C", "C", "C", "C", "C", "Si", "Si", "Si", "Si", "Si", "Si", "Si", "C", "C", "C", "C", "C", "C", "C", "Si", "Si", "Si", "Si", "Si", "Si", "Si", "C", "C", "C", "C", "C", "C", "C", "Si", "Si", "Si", "Si", "Si", "Si", "Si", "C", "C", "C", "C", "C", "C", "C", "Si", "Si", "Si", "Si", "Si", "Si", "Si", "C", "C", "C", "C", "C", "C", "C", "Si", "Si", "Si", "Si", "Si", "Si", "Si", "C", "C", "C", "C", "C", "C", "C", "Si", "Si", "Si", "Si", "Si", "Si", "Al", "Al", "Al", "Al", "Al", "Al", "Al", "Al", "Al", "Al", "Al", "Al", "Al", "Al", "Al", "Al", "Al", "Al", "Al", "Al", "Al", "Al", "Al", "Al", "Al", "Al", "Al", "Al", "Al", "Al", "Al", "Al", "Al", "Al", "Al", "Al", "Al"], "cartesian_positions_angstrom": [[-1.546, 4.437, -14.54], [-1.659, -0.997, -14.454], [-2.936, 1.716, -14.451], [-4.628, -0.742, -14.438], [-6.229, -3.846, -14.398], [-5.876, 1.842, -14.388], [-4.828, 4.633, -14.393], [-1.512, 2.719, -12.383], [-6.224, -0.014, -12.381], [-3.036, 5.264, -12.381], [-4.812, -2.564, -12.371], [-1.54, 7.765, -12.371], [-4.422, 2.77, -12.372], [-3.059, -0.002, -12.349], [-4.612, 2.667, -10.384], [-7.69, 2.654, -10.384], [-4.623, -2.664, -10.384], [-6.152, -0.001, -10.378], [-3.081, 5.327, -10.378], [-1.54, 2.658, -10.378], [-3.078, -0.002, -10.364], [-6.148, 1.775, -9.789], [-4.621, 4.443, -9.789], [-6.156, -3.56, -9.789], [-4.619, -0.89, -9.779], [-1.541, 4.438, -9.781], [-1.539, -0.892, -9.777], [-3.078, 1.777, -9.778], [-6.15, 1.774, -7.88], [-6.153, -3.557, -7.881], [-4.617, 4.44, -7.88], [-1.538, 4.437, -7.876], [-4.616, -0.89, -7.875], [-1.538, -0.89, -7.874], [-3.076, 1.775, -7.874], [-6.152, 3.549, -7.251], [-3.078, 3.552, -7.25], [-1.536, 6.214, -7.249], [-6.153, -1.781, -7.25], [-3.076, -1.778, -7.248], [-4.614, 0.886, -7.248], [-1.538, 0.886, -7.247], [-1.538, 0.887, -5.346], [-3.077, 3.552, -5.348], [-6.152, -1.777, -5.348], [-1.536, 6.214, -5.348], [-3.076, -1.776, -5.347], [-4.614, 0.887, -5.348], [-6.152, 3.551, -5.348], [-6.152, -3.552, -4.728], [-1.538, 4.438, -4.728], [-4.614, -0.889, -4.728], [-6.151, 1.775, -4.728], [-1.537, -0.889, -4.728], [-3.076, 1.776, -4.728], [-4.614, 4.439, -4.728], [-6.152, -3.552, -2.836], [-1.538, 4.44, -2.836], [-4.614, -0.888, -2.836], [-6.152, 1.776, -2.836], [-1.538, -0.888, -2.836], [-3.076, 1.776, -2.836], [-4.614, 4.44, -2.836], [-4.614, -2.664, -2.205], [-6.152, 0.0, -2.205], [-3.076, 0.0, -2.205], [-4.614, 2.664, -2.205], [0.0, 0.0, -2.205], [-1.538, 2.664, -2.205], [-3.076, 5.327, -2.205], [-4.614, -2.664, -0.312], [-6.152, 0.0, -0.312], [-3.076, 0.0, -0.312], [-4.614, 2.664, -0.312], [0.0, 0.0, -0.312], [-1.538, 2.664, -0.312], [-3.076, 5.327, -0.312], [-6.152, -3.552, 0.312], [-1.538, 4.44, 0.312], [-4.614, -0.888, 0.312], [-6.152, 1.776, 0.312], [-1.538, -0.888, 0.312], [-3.076, 1.776, 0.312], [-4.614, 4.44, 0.312], [-6.152, -3.552, 2.199], [-1.538, 4.44, 2.199], [-4.614, -0.888, 2.199], [-6.152, 1.776, 2.199], [-1.538, -0.888, 2.199], [-3.076, 1.776, 2.199], [-4.614, 4.44, 2.199], [-1.538, 0.888, 2.83], [-3.076, 3.552, 2.83], [-6.152, -1.776, 2.83], [-1.538, 6.215, 2.83], [-3.076, -1.776, 2.83], [-4.614, 0.888, 2.83], [-6.152, 3.552, 2.83], [-1.538, 0.889, 4.725], [-3.073, 3.554, 4.73], [-6.153, -1.774, 4.73], [-1.537, 6.215, 4.73], [-3.076, -1.774, 4.725], [-4.612, 0.89, 4.725], [-6.151, 3.553, 4.727], [-6.153, -3.55, 5.348], [-1.537, 4.441, 5.365], [-4.614, -0.886, 5.348], [-6.15, 1.775, 5.348], [-1.538, -0.887, 5.347], [-3.074, 1.777, 5.347], [-4.612, 4.442, 5.348], [-1.536, -0.885, 7.237], [-3.076, 1.778, 7.237], [-4.612, -0.887, 7.238], [-6.156, -3.548, 7.238], [-4.61, 4.446, 7.238], [-6.149, 1.773, 7.238], [-1.537, 4.442, 7.27], [-7.686, 2.665, 7.857], [-4.613, 2.67, 7.856], [-4.616, -2.664, 7.857], [-3.075, 0.002, 7.86], [-3.082, 5.341, 7.894], [-1.543, 2.655, 7.894], [-6.138, 0.003, 7.895], [-4.616, 2.685, 9.755], [-7.673, 2.658, 9.756], [-4.631, -2.673, 9.757], [-3.076, 0.001, 9.767], [-3.139, 5.382, 9.792], [-1.555, 2.585, 9.792], [-6.075, 0.029, 9.794], [-4.628, 4.454, 10.387], [-6.16, -3.568, 10.39], [-6.134, 1.784, 10.388], [-3.109, 1.766, 10.397], [-1.531, -0.855, 10.399], [-4.589, -0.909, 10.4], [-1.538, 4.442, 10.422], [-3.626, -1.428, 12.851], [-1.52, 0.258, 12.851], [-4.031, 1.235, 12.851], [-6.129, -0.581, 12.865], [-2.049, 2.985, 12.874], [-2.543, 5.662, 12.875], [-4.606, 3.934, 12.899], [-5.673, -3.274, 12.896], [-6.588, 2.068, 12.899], [-6.644, -2.048, 15.23], [-5.109, 2.384, 15.232], [-4.069, -2.933, 15.245], [-7.147, 0.616, 15.232], [-3.053, 4.178, 15.244], [-4.592, -0.283, 15.229], [-6.134, -4.706, 15.233], [-2.019, -1.149, 15.241], [-2.557, 1.513, 15.23], [-4.08, 5.349, 17.636], [-6.12, 3.563, 17.6], [-3.554, 2.688, 17.611], [-2.039, 7.13, 17.611], [-5.618, 0.918, 17.649], [-3.069, 0.028, 17.596], [-1.505, 4.481, 17.605], [-5.103, -1.747, 17.613], [-0.996, 1.803, 17.585], [-4.606, 3.881, 20.02], [-6.689, 2.075, 20.03], [-4.08, 1.267, 20.034], [-2.538, 5.638, 20.029], [-6.085, -0.588, 20.041], [-3.555, -1.438, 20.011], [-2.006, 3.011, 19.932], [-5.608, -3.256, 19.933], [-1.546, 0.335, 19.932]]}, "structure_relaxed_in_r2scan": {"lattice_angstrom": [[-1.538, 7.991, 0.0], [-6.152, -5.327, 0.0], [-3.187, 1.209, 36.909]], "species": ["Al", "Al", "Al", "Al", "Al", "Al", "Al", "Al", "Al", "Al", "Al", "Al", "Al", "Al", "C", "C", "C", "C", "C", "C", "C", "Si", "Si", "Si", "Si", "Si", "Si", "Si", "C", "C", "C", "C", "C", "C", "C", "Si", "Si", "Si", "Si", "Si", "Si", "Si", "C", "C", "C", "C", "C", "C", "C", "Si", "Si", "Si", "Si", "Si", "Si", "Si", "C", "C", "C", "C", "C", "C", "C", "Si", "Si", "Si", "Si", "Si", "Si", "Si", "C", "C", "C", "C", "C", "C", "C", "Si", "Si", "Si", "Si", "Si", "Si", "Si", "C", "C", "C", "C", "C", "C", "C", "Si", "Si", "Si", "Si", "Si", "Si", "Si", "C", "C", "C", "C", "C", "C", "C", "Si", "Si", "Si", "Si", "Si", "Si", "Si", "C", "C", "C", "C", "C", "C", "C", "Si", "Si", "Si", "Si", "Si", "Si", "Si", "C", "C", "C", "C", "C", "C", "C", "Si", "Si", "Si", "Si", "Si", "Si", "Al", "Al", "Al", "Al", "Al", "Al", "Al", "Al", "Al", "Al", "Al", "Al", "Al", "Al", "Al", "Al", "Al", "Al", "Al", "Al", "Al", "Al", "Al", "Al", "Al", "Al", "Al", "Al", "Al", "Al", "Al", "Al", "Al", "Al", "Al", "Al", "Al"], "cartesian_positions_angstrom": [[-1.262, 4.406, -14.471], [-1.51, -1.098, -14.437], [-3.139, 1.951, -14.478], [-4.427, -0.711, -14.425], [-6.378, -3.78, -14.484], [-6.168, 1.78, -14.351], [-4.808, 4.521, -14.41], [-1.572, 2.669, -12.344], [-6.079, 0.012, -12.318], [-3.024, 5.208, -12.362], [-4.81, -2.639, -12.377], [-1.594, 7.937, -12.33], [-4.616, 2.658, -12.333], [-2.957, 0.104, -12.355], [-4.623, 2.664, -10.362], [-7.696, 2.659, -10.362], [-4.626, -2.665, -10.39], [-6.158, -0.001, -10.353], [-3.081, 5.324, -10.378], [-1.547, 2.664, -10.359], [-3.081, -0.002, -10.375], [-6.159, 1.775, -9.761], [-4.624, 4.442, -9.782], [-6.16, -3.554, -9.771], [-4.617, -0.89, -9.776], [-1.545, 4.438, -9.764], [-1.546, -0.894, -9.772], [-3.083, 1.775, -9.765], [-6.156, 1.776, -7.868], [-6.156, -3.551, -7.874], [-4.62, 4.442, -7.88], [-1.543, 4.441, -7.869], [-4.617, -0.89, -7.876], [-1.543, -0.89, -7.874], [-3.082, 1.776, -7.871], [-6.155, 3.553, -7.245], [-3.082, 3.554, -7.246], [-1.543, 6.216, -7.242], [-6.156, -1.776, -7.245], [-3.08, -1.776, -7.246], [-4.618, 0.886, -7.244], [-1.542, 0.887, -7.246], [-1.54, 0.888, -5.348], [-3.08, 3.552, -5.348], [-6.154, -1.776, -5.348], [-1.54, 6.216, -5.346], [-3.079, -1.776, -5.348], [-4.616, 0.888, -5.347], [-6.154, 3.552, -5.348], [-6.153, -3.552, -4.727], [-1.541, 4.44, -4.727], [-4.616, -0.888, -4.727], [-6.153, 1.776, -4.726], [-1.54, -0.888, -4.727], [-3.078, 1.776, -4.727], [-4.616, 4.44, -4.726], [-6.152, -3.552, -2.836], [-1.538, 4.44, -2.836], [-4.614, -0.888, -2.836], [-6.152, 1.776, -2.836], [-1.538, -0.888, -2.836], [-3.076, 1.776, -2.836], [-4.614, 4.44, -2.836], [-4.614, -2.664, -2.205], [-6.152, 0.0, -2.205], [-3.076, 0.0, -2.205], [-4.614, 2.664, -2.205], [0.0, 0.0, -2.205], [-1.538, 2.664, -2.205], [-3.076, 5.327, -2.205], [-4.614, -2.664, -0.312], [-6.152, 0.0, -0.312], [-3.076, 0.0, -0.312], [-4.614, 2.664, -0.312], [0.0, 0.0, -0.312], [-1.538, 2.664, -0.312], [-3.076, 5.327, -0.312], [-6.152, -3.552, 0.312], [-1.538, 4.44, 0.312], [-4.614, -0.888, 0.312], [-6.152, 1.776, 0.312], [-1.538, -0.888, 0.312], [-3.076, 1.776, 0.312], [-4.614, 4.44, 0.312], [-6.152, -3.552, 2.199], [-1.538, 4.44, 2.199], [-4.614, -0.888, 2.199], [-6.152, 1.776, 2.199], [-1.538, -0.888, 2.199], [-3.076, 1.776, 2.199], [-4.614, 4.44, 2.199], [-1.538, 0.888, 2.83], [-3.076, 3.552, 2.83], [-6.152, -1.776, 2.83], [-1.538, 6.215, 2.83], [-3.076, -1.776, 2.83], [-4.614, 0.888, 2.83], [-6.152, 3.552, 2.83], [-1.531, 0.889, 4.724], [-3.067, 3.555, 4.729], [-6.148, -1.773, 4.729], [-1.531, 6.214, 4.729], [-3.07, -1.774, 4.723], [-4.607, 0.889, 4.724], [-6.145, 3.553, 4.727], [-6.146, -3.549, 5.346], [-1.53, 4.441, 5.365], [-4.608, -0.886, 5.344], [-6.144, 1.775, 5.345], [-1.53, -0.887, 5.343], [-3.068, 1.779, 5.343], [-4.605, 4.443, 5.345], [-1.522, -0.883, 7.23], [-3.063, 1.78, 7.231], [-4.6, -0.886, 7.234], [-6.141, -3.548, 7.236], [-4.598, 4.447, 7.235], [-6.135, 1.775, 7.235], [-1.524, 4.443, 7.274], [-7.671, 2.665, 7.854], [-4.598, 2.671, 7.852], [-4.602, -2.662, 7.857], [-3.059, 0.004, 7.851], [-3.069, 5.344, 7.887], [-1.528, 2.654, 7.888], [-6.123, 0.004, 7.892], [-4.589, 2.695, 9.747], [-7.648, 2.656, 9.749], [-4.613, -2.663, 9.756], [-3.05, 0.01, 9.745], [-3.122, 5.394, 9.786], [-1.53, 2.583, 9.79], [-6.046, 0.036, 9.798], [-4.606, 4.464, 10.379], [-6.135, -3.569, 10.383], [-6.106, 1.792, 10.384], [-3.084, 1.769, 10.377], [-1.512, -0.844, 10.382], [-4.553, -0.892, 10.386], [-1.521, 4.446, 10.393], [-3.652, -1.411, 12.866], [-1.534, 0.268, 12.861], [-4.041, 1.229, 12.844], [-6.157, -0.584, 12.97], [-2.078, 2.999, 12.952], [-2.549, 5.675, 12.966], [-4.62, 3.948, 12.894], [-5.693, -3.271, 12.893], [-6.571, 2.059, 12.895], [-6.676, -2.067, 15.307], [-5.153, 2.37, 15.301], [-4.112, -2.961, 15.303], [-7.184, 0.586, 15.308], [-3.086, 4.147, 15.313], [-4.619, -0.306, 15.267], [-6.17, -4.729, 15.273], [-2.058, -1.183, 15.258], [-2.584, 1.487, 15.268], [-4.118, 5.338, 17.681], [-6.154, 3.569, 17.66], [-3.603, 2.676, 17.675], [-2.054, 7.113, 17.603], [-5.644, 0.898, 17.657], [-3.09, 0.008, 17.626], [-1.529, 4.452, 17.656], [-5.129, -1.756, 17.659], [-1.026, 1.798, 17.625], [-4.631, 3.834, 20.072], [-6.71, 2.047, 19.988], [-4.119, 1.212, 20.004], [-2.618, 5.599, 20.058], [-6.182, -0.594, 20.141], [-3.624, -1.453, 20.014], [-2.037, 2.938, 20.066], [-5.639, -3.288, 20.031], [-1.565, 0.29, 19.905]]}}, {"contact_face": "(100)", "contact_strains_percent": [-4.7, -5.7], "area_angstrom2": 57.4, "formula": "C63Al54Si63", "electron_barrier_eV": 1.23, "hole_barrier_eV": 1.9, "interface_energy_J_per_m2": 1.31, "rough_electron_barrier_at_the_opposite_face_eV": 1.91, "k_mesh": [6, 4, 1], "largest_force_eV_per_angstrom": 0.038, "relaxation_settled": true, "thickest_mixed_layer_angstrom": 0.0, "contact_atoms": 54, "contact_atoms_over_3.6_angstrom_from_the_semiconductors": 40, "structure_from_the_learned_potential": {"lattice_angstrom": [[0.0, 5.327, 0.0], [-10.765, -2.664, 0.0], [1.965, -0.915, 37.919]], "species": ["Al", "Al", "Al", "Al", "Al", "Al", "Al", "Al", "Al", "Al", "Al", "Al", "Al", "Al", "Al", "C", "C", "C", "C", "C", "C", "C", "Si", "Si", "Si", "Si", "Si", "Si", "Si", "C", "C", "C", "C", "C", "C", "C", "Si", "Si", "Si", "Si", "Si", "Si", "Si", "C", "C", "C", "C", "C", "C", "C", "Si", "Si", "Si", "Si", "Si", "Si", "Si", "C", "C", "C", "C", "C", "C", "C", "Si", "Si", "Si", "Si", "Si", "Si", "Si", "C", "C", "C", "C", "C", "C", "C", "Si", "Si", "Si", "Si", "Si", "Si", "Si", "C", "C", "C", "C", "C", "C", "C", "Si", "Si", "Si", "Si", "Si", "Si", "Si", "C", "C", "C", "C", "C", "C", "C", "Si", "Si", "Si", "Si", "Si", "Si", "Si", "C", "C", "C", "C", "C", "C", "C", "Si", "Si", "Si", "Si", "Si", "Si", "Si", "C", "C", "C", "C", "C", "C", "C", "Si", "Si", "Si", "Si", "Si", "Si", "Si", "Al", "Al", "Al", "Al", "Al", "Al", "Al", "Al", "Al", "Al", "Al", "Al", "Al", "Al", "Al", "Al", "Al", "Al", "Al", "Al", "Al", "Al", "Al", "Al", "Al", "Al", "Al", "Al", "Al", "Al", "Al", "Al", "Al", "Al", "Al", "Al", "Al", "Al", "Al"], "cartesian_positions_angstrom": [[-7.902, -1.321, -14.491], [-10.563, -1.32, -14.49], [-7.905, 1.322, -14.474], [-10.558, 1.324, -14.472], [-2.5, 1.35, -14.466], [-5.209, 1.341, -14.462], [-5.198, 4.016, -14.462], [-2.489, 4.004, -14.457], [-9.23, -0.027, -12.43], [-6.31, 0.012, -12.388], [-1.389, 2.672, -12.388], [-3.368, 0.019, -12.339], [-4.334, 2.679, -12.338], [-0.438, 0.024, -12.324], [-7.258, 2.687, -12.326], [-9.23, -0.005, -10.416], [-0.018, -0.002, -10.384], [-7.677, 2.662, -10.384], [-6.156, -0.002, -10.384], [-1.54, 2.661, -10.383], [-3.089, -0.002, -10.361], [-4.605, 2.663, -10.36], [-9.23, 1.776, -9.827], [-7.696, -0.89, -9.791], [-10.765, -0.89, -9.791], [-6.143, 1.769, -9.771], [-1.552, 4.433, -9.771], [-4.625, -0.89, -9.767], [-3.071, 1.773, -9.767], [-9.228, 1.774, -7.905], [-7.692, -0.889, -7.885], [-10.764, -0.889, -7.885], [-6.15, 1.772, -7.871], [-1.542, 4.437, -7.871], [-4.619, -0.89, -7.866], [-3.073, 1.774, -7.866], [-9.228, -1.781, -7.259], [-7.694, 0.886, -7.257], [-10.761, 0.886, -7.258], [-6.156, 3.55, -7.246], [-1.534, 0.887, -7.246], [-4.613, 0.886, -7.241], [-3.078, 3.55, -7.241], [-1.536, 0.888, -5.347], [-9.228, -1.779, -5.354], [-10.764, 0.888, -5.353], [-6.154, 3.552, -5.347], [-7.691, 0.887, -5.353], [-3.076, 3.552, -5.343], [-4.614, 0.888, -5.343], [-10.764, -0.888, -4.73], [-7.692, -0.889, -4.73], [-9.228, 1.774, -4.73], [-4.615, -0.888, -4.726], [-6.154, 1.775, -4.728], [-1.537, 4.439, -4.728], [-3.075, 1.775, -4.725], [-10.765, -0.888, -2.836], [-7.69, -0.888, -2.836], [-9.227, 1.776, -2.836], [-4.614, -0.888, -2.836], [-6.152, 1.776, -2.836], [-1.538, 4.44, -2.836], [-3.076, 1.776, -2.836], [-9.227, 0.0, -2.205], [-6.152, 0.0, -2.205], [-7.69, 2.664, -2.205], [-3.076, 0.0, -2.205], [-4.614, 2.664, -2.205], [0.0, 0.0, -2.205], [-1.538, 2.664, -2.205], [-9.227, 0.0, -0.312], [-6.152, 0.0, -0.312], [-7.69, 2.664, -0.312], [-3.076, 0.0, -0.312], [-4.614, 2.664, -0.312], [0.0, 0.0, -0.312], [-1.538, 2.664, -0.312], [-10.765, -0.888, 0.312], [-7.69, -0.888, 0.312], [-9.227, 1.776, 0.312], [-4.614, -0.888, 0.312], [-6.152, 1.776, 0.312], [-1.538, 4.44, 0.312], [-3.076, 1.776, 0.312], [-10.765, -0.888, 2.199], [-7.69, -0.888, 2.199], [-9.227, 1.776, 2.199], [-4.614, -0.888, 2.199], [-6.152, 1.776, 2.199], [-1.538, 4.44, 2.199], [-3.076, 1.776, 2.199], [-1.538, 0.888, 2.83], [-9.227, -1.776, 2.83], [-10.765, 0.888, 2.83], [-6.152, 3.552, 2.83], [-7.69, 0.888, 2.83], [-3.076, 3.552, 2.83], [-4.614, 0.888, 2.83], [-1.539, 0.889, 4.728], [-9.226, -1.775, 4.726], [-10.766, 0.889, 4.726], [-6.149, 3.551, 4.729], [-7.687, 0.889, 4.728], [-3.076, 3.551, 4.729], [-4.613, 0.887, 4.731], [-10.765, -0.887, 5.345], [-7.687, -0.887, 5.348], [-9.227, 1.777, 5.345], [-4.613, -0.89, 5.355], [-6.149, 1.776, 5.354], [-1.539, 4.441, 5.348], [-3.077, 1.776, 5.354], [-1.54, 4.443, 7.238], [-9.228, 1.78, 7.236], [-10.763, -0.884, 7.235], [-7.686, -0.885, 7.238], [-4.613, -0.891, 7.251], [-3.077, 1.778, 7.251], [-6.149, 1.778, 7.251], [-9.224, 0.003, 7.862], [-0.002, 5.331, 7.862], [-1.534, 2.668, 7.867], [-7.692, 2.667, 7.868], [-6.15, 0.0, 7.877], [-3.076, 0.0, 7.877], [-4.613, 2.664, 7.892], [-9.219, 0.005, 9.762], [-1.53, 2.668, 9.765], [-0.011, 5.332, 9.763], [-7.699, 2.668, 9.767], [-6.148, -0.001, 9.78], [-3.08, -0.001, 9.78], [-4.614, 2.661, 9.813], [-9.238, 1.78, 10.391], [-10.756, -0.883, 10.391], [-1.541, 4.44, 10.405], [-7.687, -0.887, 10.405], [-3.06, 1.773, 10.421], [-6.167, 1.773, 10.421], [-4.614, -0.881, 10.43], [-2.471, 1.724, 12.871], [-6.696, 1.729, 12.884], [-10.392, -0.888, 12.893], [-9.546, 1.778, 12.899], [-7.503, -0.931, 12.947], [-1.669, 4.394, 12.952], [-4.588, -0.823, 12.998], [-0.533, 0.41, 15.004], [-8.625, 0.409, 15.002], [-3.253, 3.1, 15.01], [-5.905, 3.102, 15.014], [-0.558, 3.076, 15.031], [-8.6, 3.075, 15.031], [-3.238, 0.424, 15.042], [-5.92, 0.426, 15.043], [-9.922, -0.916, 17.114], [-1.86, 1.753, 17.112], [-4.576, 1.76, 17.1], [-7.296, 1.752, 17.106], [-10.002, 1.747, 17.111], [-1.915, 4.417, 17.134], [-4.577, -0.908, 17.178], [-7.242, -0.911, 17.134], [-0.542, 3.086, 19.244], [-3.229, 3.082, 19.246], [-5.925, 3.079, 19.236], [-8.618, 3.08, 19.235], [-0.54, 0.423, 19.24], [-3.226, 0.429, 19.248], [-5.921, 0.43, 19.24], [-8.617, 0.425, 19.231], [-1.913, 4.424, 21.369], [-4.595, -0.905, 21.34], [-7.267, -0.912, 21.313], [-9.936, -0.907, 21.343], [-1.852, 1.76, 21.379], [-4.554, 1.757, 21.378], [-7.267, 1.749, 21.365], [-9.978, 1.755, 21.37]]}, "structure_relaxed_in_r2scan": {"lattice_angstrom": [[0.0, 5.327, 0.0], [-10.765, -2.664, 0.0], [1.919, -0.917, 37.814]], "species": ["Al", "Al", "Al", "Al", "Al", "Al", "Al", "Al", "Al", "Al", "Al", "Al", "Al", "Al", "Al", "C", "C", "C", "C", "C", "C", "C", "Si", "Si", "Si", "Si", "Si", "Si", "Si", "C", "C", "C", "C", "C", "C", "C", "Si", "Si", "Si", "Si", "Si", "Si", "Si", "C", "C", "C", "C", "C", "C", "C", "Si", "Si", "Si", "Si", "Si", "Si", "Si", "C", "C", "C", "C", "C", "C", "C", "Si", "Si", "Si", "Si", "Si", "Si", "Si", "C", "C", "C", "C", "C", "C", "C", "Si", "Si", "Si", "Si", "Si", "Si", "Si", "C", "C", "C", "C", "C", "C", "C", "Si", "Si", "Si", "Si", "Si", "Si", "Si", "C", "C", "C", "C", "C", "C", "C", "Si", "Si", "Si", "Si", "Si", "Si", "Si", "C", "C", "C", "C", "C", "C", "C", "Si", "Si", "Si", "Si", "Si", "Si", "Si", "C", "C", "C", "C", "C", "C", "C", "Si", "Si", "Si", "Si", "Si", "Si", "Si", "Al", "Al", "Al", "Al", "Al", "Al", "Al", "Al", "Al", "Al", "Al", "Al", "Al", "Al", "Al", "Al", "Al", "Al", "Al", "Al", "Al", "Al", "Al", "Al", "Al", "Al", "Al", "Al", "Al", "Al", "Al", "Al", "Al", "Al", "Al", "Al", "Al", "Al", "Al"], "cartesian_positions_angstrom": [[-7.886, -1.312, -14.454], [-10.537, -1.318, -14.453], [-7.872, 1.326, -14.451], [-10.527, 1.324, -14.451], [-2.474, 1.343, -14.439], [-5.174, 1.336, -14.434], [-5.187, 4.014, -14.436], [-2.478, 4.003, -14.452], [-9.212, -0.009, -12.416], [-6.272, 0.012, -12.369], [-1.433, 2.685, -12.37], [-3.324, -0.001, -12.331], [-4.388, 2.685, -12.315], [-0.383, 0.007, -12.314], [-7.318, 2.675, -12.304], [-9.234, -0.006, -10.416], [-0.02, -0.001, -10.377], [-7.683, 2.663, -10.371], [-6.159, 0.002, -10.37], [-1.543, 2.664, -10.373], [-3.094, 0.002, -10.354], [-4.61, 2.665, -10.343], [-9.233, 1.773, -9.814], [-7.698, -0.887, -9.783], [-10.768, -0.888, -9.786], [-6.15, 1.772, -9.759], [-1.554, 4.437, -9.765], [-4.627, -0.887, -9.758], [-3.075, 1.775, -9.76], [-9.233, 1.774, -7.9], [-7.696, -0.887, -7.882], [-10.766, -0.889, -7.885], [-6.153, 1.774, -7.867], [-1.544, 4.438, -7.871], [-4.621, -0.887, -7.864], [-3.075, 1.776, -7.865], [-9.231, -1.78, -7.259], [-7.697, 0.888, -7.254], [-10.766, 0.886, -7.256], [-6.159, 3.552, -7.246], [-1.538, 0.888, -7.247], [-4.616, 0.888, -7.24], [-3.081, 3.552, -7.241], [-1.538, 0.888, -5.348], [-9.23, -1.779, -5.355], [-10.766, 0.887, -5.354], [-6.156, 3.552, -5.348], [-7.694, 0.888, -5.352], [-3.078, 3.552, -5.345], [-4.616, 0.888, -5.344], [-10.765, -0.889, -4.731], [-7.693, -0.888, -4.73], [-9.229, 1.775, -4.73], [-4.616, -0.888, -4.727], [-6.155, 1.776, -4.729], [-1.538, 4.439, -4.729], [-3.077, 1.775, -4.727], [-10.765, -0.888, -2.836], [-7.69, -0.888, -2.836], [-9.227, 1.776, -2.836], [-4.614, -0.888, -2.836], [-6.152, 1.776, -2.836], [-1.538, 4.44, -2.836], [-3.076, 1.776, -2.836], [-9.227, 0.0, -2.205], [-6.152, 0.0, -2.205], [-7.69, 2.664, -2.205], [-3.076, 0.0, -2.205], [-4.614, 2.664, -2.205], [0.0, 0.0, -2.205], [-1.538, 2.664, -2.205], [-9.227, 0.0, -0.312], [-6.152, 0.0, -0.312], [-7.69, 2.664, -0.312], [-3.076, 0.0, -0.312], [-4.614, 2.664, -0.312], [0.0, 0.0, -0.312], [-1.538, 2.664, -0.312], [-10.765, -0.888, 0.312], [-7.69, -0.888, 0.312], [-9.227, 1.776, 0.312], [-4.614, -0.888, 0.312], [-6.152, 1.776, 0.312], [-1.538, 4.44, 0.312], [-3.076, 1.776, 0.312], [-10.765, -0.888, 2.199], [-7.69, -0.888, 2.199], [-9.227, 1.776, 2.199], [-4.614, -0.888, 2.199], [-6.152, 1.776, 2.199], [-1.538, 4.44, 2.199], [-3.076, 1.776, 2.199], [-1.538, 0.888, 2.83], [-9.227, -1.776, 2.83], [-10.765, 0.888, 2.83], [-6.152, 3.552, 2.83], [-7.69, 0.888, 2.83], [-3.076, 3.552, 2.83], [-4.614, 0.888, 2.83], [-1.537, 0.888, 4.731], [-9.224, -1.775, 4.728], [-10.764, 0.888, 4.728], [-6.148, 3.55, 4.731], [-7.686, 0.888, 4.73], [-3.074, 3.55, 4.731], [-4.611, 0.886, 4.733], [-10.763, -0.888, 5.349], [-7.685, -0.888, 5.35], [-9.225, 1.776, 5.349], [-4.611, -0.891, 5.357], [-6.147, 1.775, 5.356], [-1.537, 4.439, 5.351], [-3.075, 1.775, 5.357], [-1.537, 4.439, 7.245], [-9.225, 1.777, 7.242], [-10.76, -0.887, 7.243], [-7.682, -0.888, 7.244], [-4.609, -0.891, 7.255], [-3.073, 1.776, 7.256], [-6.146, 1.776, 7.254], [-9.219, 0.0, 7.868], [0.001, 5.328, 7.868], [-1.531, 2.664, 7.875], [-7.687, 2.664, 7.873], [-6.145, -0.001, 7.881], [-3.073, -0.002, 7.882], [-4.609, 2.663, 7.896], [-9.211, 0.0, 9.771], [-1.521, 2.664, 9.779], [0.0, 5.328, 9.772], [-7.69, 2.665, 9.773], [-6.14, -0.002, 9.783], [-3.07, -0.003, 9.786], [-4.605, 2.662, 9.823], [-9.227, 1.776, 10.397], [-10.746, -0.889, 10.4], [-1.532, 4.439, 10.41], [-7.676, -0.889, 10.411], [-3.053, 1.77, 10.427], [-6.159, 1.77, 10.425], [-4.606, -0.88, 10.445], [-2.527, 1.745, 12.888], [-6.656, 1.757, 12.884], [-10.389, -0.894, 12.902], [-9.538, 1.76, 12.898], [-7.498, -0.912, 12.942], [-1.677, 4.407, 12.951], [-4.598, -0.872, 12.994], [-0.552, 0.424, 15.0], [-8.612, 0.418, 15.006], [-3.266, 3.092, 15.026], [-5.914, 3.099, 15.022], [-0.556, 3.09, 15.016], [-8.61, 3.089, 15.001], [-3.258, 0.42, 15.032], [-5.912, 0.425, 15.026], [-9.932, -0.905, 17.085], [-1.869, 1.76, 17.076], [-4.581, 1.757, 17.087], [-7.29, 1.756, 17.076], [-9.996, 1.755, 17.078], [-1.924, 4.419, 17.099], [-4.592, -0.907, 17.146], [-7.25, -0.905, 17.113], [-0.548, 3.087, 19.181], [-3.228, 3.082, 19.195], [-5.922, 3.088, 19.193], [-8.617, 3.088, 19.179], [-0.55, 0.423, 19.187], [-3.246, 0.427, 19.196], [-5.945, 0.426, 19.188], [-8.633, 0.429, 19.181], [-1.932, 4.414, 21.297], [-4.611, -0.91, 21.275], [-7.272, -0.907, 21.245], [-9.942, -0.906, 21.286], [-1.872, 1.754, 21.307], [-4.577, 1.755, 21.312], [-7.289, 1.756, 21.298], [-9.998, 1.755, 21.309]]}}, {"contact_face": "(311)", "contact_strains_percent": [-1.5, -5.7], "area_angstrom2": 49.2, "formula": "C54Al38Si53", "electron_barrier_eV": 1.69, "hole_barrier_eV": 1.45, "interface_energy_J_per_m2": 1.65, "rough_electron_barrier_at_the_opposite_face_eV": 2.25, "k_mesh": [4, 4, 1], "largest_force_eV_per_angstrom": 0.06, "relaxation_settled": true, "thickest_mixed_layer_angstrom": 0.1, "contact_atoms": 38, "contact_atoms_over_3.6_angstrom_from_the_semiconductors": 26, "structure_from_the_learned_potential": {"lattice_angstrom": [[-6.152, 0.0, 0.0], [1.538, -7.991, 0.0], [-3.81, 3.981, 35.812]], "species": ["Al", "Al", "Al", "Al", "Al", "Al", "Al", "Al", "Al", "Al", "C", "C", "C", "C", "C", "C", "Si", "Si", "Si", "Si", "Si", "Si", "C", "C", "C", "C", "C", "C", "Si", "Si", "Si", "Si", "Si", "Si", "C", "C", "C", "C", "C", "C", "Si", "Si", "Si", "Si", "Si", "Si", "C", "C", "C", "C", "C", "C", "Si", "Si", "Si", "Si", "Si", "Si", "C", "C", "C", "C", "C", "C", "Si", "Si", "Si", "Si", "Si", "Si", "C", "C", "C", "C", "C", "C", "Si", "Si", "Si", "Si", "Si", "Si", "C", "C", "C", "C", "C", "C", "Si", "Si", "Si", "Si", "Si", "Si", "C", "C", "C", "C", "C", "C", "Si", "Si", "Si", "Si", "Si", "Si", "C", "C", "C", "C", "C", "C", "Al", "Si", "Si", "Si", "Si", "Si", "Al", "Al", "Al", "Al", "Al", "Al", "Al", "Al", "Al", "Al", "Al", "Al", "Al", "Al", "Al", "Al", "Al", "Al", "Al", "Al", "Al", "Al", "Al", "Al", "Al", "Al", "Al"], "cartesian_positions_angstrom": [[-0.292, -3.201, -14.378], [-2.808, -7.286, -14.359], [-4.632, -5.229, -14.382], [-2.288, -1.261, -14.353], [1.396, -7.934, -12.477], [-4.487, -2.772, -12.456], [-0.191, -5.324, -12.378], [-2.906, -5.306, -12.362], [-1.749, -2.843, -12.291], [-1.347, -7.778, -12.285], [-0.002, -0.005, -10.432], [-4.617, -2.671, -10.414], [0.0, -5.322, -10.371], [-3.08, -5.338, -10.359], [-1.538, -7.99, -10.34], [-1.542, -2.665, -10.34], [-4.623, -0.894, -9.819], [-4.618, -6.224, -9.801], [-1.531, -0.888, -9.781], [0.006, -3.551, -9.786], [-3.09, -3.558, -9.769], [-1.539, -6.209, -9.754], [-4.619, -0.892, -7.896], [-4.616, -6.224, -7.883], [-1.533, -0.887, -7.875], [0.002, -3.551, -7.875], [-3.082, -3.554, -7.868], [-1.538, -6.214, -7.859], [-3.078, -1.775, -7.258], [-3.079, -7.109, -7.255], [0.002, -1.777, -7.25], [-4.617, -4.447, -7.25], [-1.537, -4.438, -7.245], [0.002, -7.106, -7.246], [0.001, -7.104, -5.345], [-1.538, -4.438, -5.346], [-3.077, -7.105, -5.351], [-4.614, -4.443, -5.348], [0.002, -1.777, -5.347], [-3.077, -1.775, -5.353], [-4.613, -6.217, -4.728], [0.001, -3.553, -4.729], [-1.538, -6.216, -4.73], [-3.077, -3.551, -4.73], [-4.614, -0.888, -4.729], [-1.538, -0.889, -4.73], [-4.614, -6.215, -2.836], [0.0, -3.552, -2.836], [-1.538, -6.215, -2.836], [-3.076, -3.552, -2.836], [-4.614, -0.888, -2.836], [-1.538, -0.888, -2.836], [-3.076, -5.327, -2.205], [-4.614, -2.664, -2.205], [0.0, -5.327, -2.205], [-1.538, -2.664, -2.205], [-1.538, -7.991, -2.205], [0.0, 0.0, -2.205], [-3.076, -5.327, -0.312], [-4.614, -2.664, -0.312], [0.0, -5.327, -0.312], [-1.538, -2.664, -0.312], [-1.538, -7.991, -0.312], [0.0, 0.0, -0.312], [-4.614, -6.215, 0.312], [0.0, -3.552, 0.312], [-1.538, -6.215, 0.312], [-3.076, -3.552, 0.312], [-4.614, -0.888, 0.312], [-1.538, -0.888, 0.312], [-4.614, -6.215, 2.199], [0.0, -3.552, 2.199], [-1.538, -6.215, 2.199], [-3.076, -3.552, 2.199], [-4.614, -0.888, 2.199], [-1.538, -0.888, 2.199], [0.0, -7.103, 2.83], [-1.538, -4.44, 2.83], [-3.076, -7.103, 2.83], [-4.614, -4.44, 2.83], [0.0, -1.776, 2.83], [-3.076, -1.776, 2.83], [0.002, -7.101, 4.728], [-1.536, -4.438, 4.725], [-3.077, -7.1, 4.731], [-4.614, -4.44, 4.729], [0.001, -1.776, 4.725], [-3.075, -1.773, 4.722], [-4.616, -6.214, 5.362], [0.001, -3.552, 5.353], [-1.537, -6.212, 5.351], [-3.075, -3.55, 5.342], [-4.613, -0.888, 5.345], [-1.537, -0.886, 5.346], [-3.074, -3.549, 7.224], [-4.611, -0.889, 7.23], [-1.536, -0.883, 7.232], [-1.537, -6.211, 7.241], [0.002, -3.549, 7.246], [-4.618, -6.215, 7.268], [-3.078, 0.0, 7.858], [-1.544, -2.658, 7.861], [-4.604, -2.663, 7.867], [-3.07, -5.314, 7.875], [-6.144, -0.017, 7.881], [-0.012, -5.318, 7.899], [-3.033, -5.28, 9.757], [-3.085, 0.005, 9.75], [-1.557, -2.643, 9.754], [-4.592, -2.677, 9.761], [-6.134, -0.091, 9.777], [-0.066, -5.284, 9.822], [-4.61, -6.229, 10.293], [-1.543, -0.88, 10.358], [-0.01, -3.514, 10.371], [-1.568, -6.206, 10.372], [-4.598, -0.919, 10.42], [-3.061, -3.553, 10.42], [-0.065, -2.932, 12.783], [-2.11, -6.466, 12.801], [-1.752, -0.809, 12.852], [-2.781, -3.412, 13.004], [-4.404, -1.047, 13.066], [-4.522, -6.951, 13.851], [-0.29, -5.056, 14.145], [-4.613, -3.214, 15.019], [-0.912, -7.453, 15.124], [-0.441, -1.363, 15.101], [-2.792, -5.227, 15.134], [-2.866, -1.748, 16.46], [-0.935, -3.712, 16.44], [-3.296, -7.735, 16.345], [0.968, -5.734, 16.405], [-3.413, -4.108, 17.69], [-1.501, -6.118, 17.664], [-5.327, -2.092, 17.685], [-1.102, -0.105, 17.694], [-3.93, -6.507, 18.889], [-3.552, -0.486, 18.932], [0.273, -4.492, 18.89], [-1.642, -2.471, 18.955], [0.159, -0.857, 20.257], [-4.128, -2.866, 20.205], [-0.21, -6.833, 20.21], [-2.19, -4.849, 20.161]]}, "structure_relaxed_in_r2scan": {"lattice_angstrom": [[-6.152, 0.0, 0.0], [1.538, -7.991, 0.0], [-3.975, 4.005, 36.115]], "species": ["Al", "Al", "Al", "Al", "Al", "Al", "Al", "Al", "Al", "Al", "C", "C", "C", "C", "C", "C", "Si", "Si", "Si", "Si", "Si", "Si", "C", "C", "C", "C", "C", "C", "Si", "Si", "Si", "Si", "Si", "Si", "C", "C", "C", "C", "C", "C", "Si", "Si", "Si", "Si", "Si", "Si", "C", "C", "C", "C", "C", "C", "Si", "Si", "Si", "Si", "Si", "Si", "C", "C", "C", "C", "C", "C", "Si", "Si", "Si", "Si", "Si", "Si", "C", "C", "C", "C", "C", "C", "Si", "Si", "Si", "Si", "Si", "Si", "C", "C", "C", "C", "C", "C", "Si", "Si", "Si", "Si", "Si", "Si", "C", "C", "C", "C", "C", "C", "Si", "Si", "Si", "Si", "Si", "Si", "C", "C", "C", "C", "C", "C", "Al", "Si", "Si", "Si", "Si", "Si", "Al", "Al", "Al", "Al", "Al", "Al", "Al", "Al", "Al", "Al", "Al", "Al", "Al", "Al", "Al", "Al", "Al", "Al", "Al", "Al", "Al", "Al", "Al", "Al", "Al", "Al", "Al"], "cartesian_positions_angstrom": [[-0.244, -3.18, -14.325], [-2.741, -7.218, -14.312], [-4.586, -5.185, -14.371], [-2.25, -1.233, -14.303], [1.425, -7.978, -12.481], [-4.507, -2.713, -12.435], [-0.156, -5.34, -12.369], [-2.933, -5.288, -12.322], [-1.691, -2.798, -12.265], [-1.387, -7.827, -12.236], [-0.01, -0.001, -10.439], [-4.615, -2.665, -10.415], [-0.01, -5.317, -10.377], [-3.085, -5.334, -10.353], [-1.544, -7.986, -10.319], [-1.548, -2.66, -10.33], [-4.631, -0.89, -9.804], [-4.626, -6.222, -9.798], [-1.535, -0.883, -9.767], [0.003, -3.549, -9.782], [-3.093, -3.556, -9.758], [-1.542, -6.205, -9.741], [-4.624, -0.891, -7.892], [-4.621, -6.222, -7.887], [-1.535, -0.886, -7.871], [0.002, -3.55, -7.878], [-3.084, -3.553, -7.868], [-1.54, -6.211, -7.857], [-3.082, -1.774, -7.254], [-3.083, -7.108, -7.253], [-0.001, -1.778, -7.247], [-4.619, -4.447, -7.248], [-1.539, -4.436, -7.244], [-0.001, -7.105, -7.242], [-0.001, -7.106, -5.346], [-1.539, -4.44, -5.347], [-3.079, -7.108, -5.352], [-4.616, -4.446, -5.349], [-0.001, -1.78, -5.348], [-3.078, -1.777, -5.353], [-4.615, -6.218, -4.727], [-0.0, -3.554, -4.727], [-1.54, -6.217, -4.729], [-3.078, -3.553, -4.729], [-4.616, -0.89, -4.728], [-1.539, -0.89, -4.728], [-4.614, -6.215, -2.836], [0.0, -3.552, -2.836], [-1.538, -6.215, -2.836], [-3.076, -3.552, -2.836], [-4.614, -0.888, -2.836], [-1.538, -0.888, -2.836], [-3.076, -5.327, -2.205], [-4.614, -2.664, -2.205], [0.0, -5.327, -2.205], [-1.538, -2.664, -2.205], [-1.538, -7.991, -2.205], [0.0, 0.0, -2.205], [-3.076, -5.327, -0.312], [-4.614, -2.664, -0.312], [0.0, -5.327, -0.312], [-1.538, -2.664, -0.312], [-1.538, -7.991, -0.312], [0.0, 0.0, -0.312], [-4.614, -6.215, 0.312], [0.0, -3.552, 0.312], [-1.538, -6.215, 0.312], [-3.076, -3.552, 0.312], [-4.614, -0.888, 0.312], [-1.538, -0.888, 0.312], [-4.614, -6.215, 2.199], [0.0, -3.552, 2.199], [-1.538, -6.215, 2.199], [-3.076, -3.552, 2.199], [-4.614, -0.888, 2.199], [-1.538, -0.888, 2.199], [0.0, -7.103, 2.83], [-1.538, -4.44, 2.83], [-3.076, -7.103, 2.83], [-4.614, -4.44, 2.83], [0.0, -1.776, 2.83], [-3.076, -1.776, 2.83], [0.006, -7.106, 4.725], [-1.532, -4.443, 4.722], [-3.073, -7.105, 4.728], [-4.609, -4.446, 4.726], [0.005, -1.782, 4.722], [-3.069, -1.779, 4.719], [-4.611, -6.218, 5.358], [0.006, -3.557, 5.346], [-1.531, -6.216, 5.345], [-3.069, -3.555, 5.336], [-4.608, -0.892, 5.338], [-1.531, -0.89, 5.341], [-3.063, -3.556, 7.216], [-4.6, -0.897, 7.22], [-1.526, -0.89, 7.226], [-1.527, -6.218, 7.233], [0.012, -3.556, 7.238], [-4.608, -6.221, 7.263], [-3.067, -0.005, 7.847], [-1.532, -2.664, 7.851], [-4.591, -2.67, 7.852], [-3.057, -5.32, 7.865], [-6.131, -0.023, 7.87], [-0.004, -5.325, 7.889], [-3.013, -5.291, 9.746], [-3.065, -0.004, 9.737], [-1.538, -2.649, 9.741], [-4.568, -2.686, 9.744], [-6.114, -0.098, 9.763], [-0.052, -5.29, 9.807], [-4.596, -6.234, 10.256], [-1.523, -0.889, 10.345], [0.013, -3.52, 10.349], [-1.55, -6.221, 10.36], [-4.577, -0.928, 10.392], [-3.04, -3.566, 10.39], [-0.046, -2.993, 12.744], [-2.056, -6.448, 12.79], [-1.7, -0.829, 12.819], [-2.811, -3.457, 12.938], [-4.407, -1.055, 12.99], [-4.516, -6.957, 13.797], [-0.273, -5.04, 14.211], [-4.578, -3.146, 14.977], [-0.944, -7.494, 15.132], [-0.461, -1.387, 15.148], [-2.823, -5.234, 15.151], [-2.881, -1.728, 16.604], [-0.959, -3.755, 16.56], [-3.302, -7.737, 16.473], [0.938, -5.764, 16.514], [-3.426, -4.11, 17.801], [-1.512, -6.136, 17.844], [-5.369, -2.101, 17.803], [-1.134, -0.102, 17.843], [-3.99, -6.454, 19.069], [-3.623, -0.45, 19.128], [0.209, -4.457, 19.084], [-1.712, -2.446, 19.182], [0.037, -0.771, 20.456], [-4.261, -2.759, 20.433], [-0.332, -6.752, 20.451], [-2.316, -4.751, 20.469]]}}], "notes_on_the_results": {"notes": ["the search could add or remove atoms at the chemical potentials given, as if from a reservoir, and the interface energy includes what that gained; had the two crystals been their only source, with pure elements left over, the same cells would give 1.55 J/m², or less if those elements reacted in turn"]}, "run_times": ["structure search with the learned potential PET-MAD, 7 runs (71 to 195 atoms): 361 to 839 s each on 16 vCPUs (AMD EPYC, Intel Xeon).", "r²SCAN relaxation in our DFT code, 4 runs (145 to 195 atoms): 97 to 182 s each on 16 vCPUs (AMD EPYC, Intel Xeon).", "r²SCAN single point in our DFT code (195 atoms): 370 s on 16 vCPUs (AMD EPYC).", "r²SCAN single point in our DFT code, 3 runs (145 to 180 atoms): 70 to 117 s each on 16 vCPUs (AMD EPYC, Intel Xeon)."]}